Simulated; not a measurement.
{"formula": "CrFe3", "space_group": "Pm-3n", "property": "electric field gradients and quadrupole couplings", "method": {"name": "r²SCAN", "program": "dft", "known_error": "In our tests on 74 crystals, none a known magnet or with a U, 83 quadrupole couplings lay typically 10% from the measured ones, but small ones can be far off, and in four salts with nearly degenerate d orbitals Fe's Mössbauer splittings were mostly 1.6 to 3 times too large."}, "notes": ["The gradients are for atoms at rest. Vzz is the tensor's principal value of largest size.", "The gradients are those of the magnetic state, whose order, uneven filling of the orbitals or slight distortion can give a site a gradient or an asymmetry that the structure's symmetry forbids. Where it makes a site's atoms differ, the largest is given.", "The remaining notes are on the crystal's structure and ground state.", "r²SCAN puts the magnetic metals Cr, Fe and Co too low in energy beside many of their compounds, so one that has been made can seem unstable, most of all where that element is among its competing phases.", "r²SCAN can give a metal moments that are too large, or that the real one lacks, and can choose the wrong order."], "structure": {"cell": {"a": 4.599}, "sites": [["Cr", "2a", 0, 0, 0], ["Fe", "6c", 0.25, 0, 0.5]], "relaxed_in": "r²SCAN", "starting_structure": "a calculated one from the Alexandria database"}, "values": {"sites": {"Cr": {"Vzz_1e21_V_per_m2": 0.0}, "Fe": {"Vzz_1e21_V_per_m2": -4.6, "asymmetry": 0.0, "Vzz_axis": "along ⟨100⟩ (towards a neighbouring Fe)"}}}, "ground_state": {"method": "r²SCAN", "program": "dft", "energy_above_hull_meV_per_atom": 100, "magnetic_order": "ferrimagnetic"}, "notes_on_the_results": {"notes": ["Among the atoms of Fe, Vzz lies along 3 different directions.", "By Löwdin's projections, Fe's d orbitals hold 6.70 electrons, and dxy + dx²−y² − (dxz + dyz)/2 − dz² is −0.19, with z along the axis of Vzz. These counts move charge from anions to cations, so they compare only between sites with like neighbours, and to about 0.03 electron. A positive imbalance makes Vzz more positive, but uneven p orbitals, which aren't counted, often outweigh it."]}, "run_times": {"this_property": ["r²SCAN single point with electric field gradients (8 atoms, 4,394 k-points, spin-polarised): 37 s on 16 vCPUs (AMD EPYC).", "r²SCAN single point with electric field gradients (8 atoms, 2,048 k-points, spin-polarised): 62 s on 4 vCPUs (AMD EPYC).", "r²SCAN single point (8 atoms, 11×11×11 k-mesh, spin-polarised): 31 s on 4 vCPUs (AMD EPYC).", "Together these used 16 vCPU-minutes."]}}